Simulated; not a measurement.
{"formula": "LaGeN2", "space_group": "C2/c", "property": "refractive index and optical absorption", "method": {"name": "r²SCAN by independent particles, moved to HSE06's gap, without excitons, local fields, phonons or spin–orbit coupling", "program": "dft", "known_error": "In our tests on 54 crystals with direct gaps over 1.2 eV, it missed the refractive index measured below the gap by 3% on average, while Abbe numbers were about a quarter too high, and absorption near the edge was often only half the measured."}, "notes": ["r²SCAN misplaces the f levels of La, so the transitions from or to them are unreliable.", "The onsets share the error of HSE06's gap. In our tests on 150 semiconductors to which it gave 1 to 4 eV, HSE06 missed the measured gap by 0.3 eV on average, and was up to about 1 eV too narrow in ionic ones.", "Coordinates of k are in the reciprocal axes of the conventional cell.", "The remaining notes are on the crystal's structure and ground state.", "The gap in r²SCAN is typically 20 to 30% too narrow, by our tests."], "caution": "The crystal's structure or ground state is in some doubt; see the notes after the results.", "structure": {"cell": {"a": 13.992, "b": 6.973, "c": 12.274, "beta": 121.07}, "sites": [["La", "8f", 0.1391, 0.0663, 0.4662], ["La", "8f", 0.1464, 0.3971, 0.1579], ["Ge", "8f", 0.0924, 0.1504, 0.6988], ["Ge", "8f", 0.1009, 0.4487, 0.8853], ["N", "4e", 0, 0.3964, 0.25], ["N", "4e", 0, 0.9668, 0.25], ["N", "8f", 0.0218, 0.2956, 0.9399], ["N", "8f", 0.1917, 0.333, 0.832], ["N", "8f", 0.1909, 0.403, 0.5287]], "relaxed_in": "r²SCAN", "starting_structure": "a calculated one from the Alexandria database"}, "values": {"refractive_index_at_long_wavelengths": 2.63, "electronic_permittivity": 6.9, "refractive_index_at_589_nm": 2.87, "refractive_index_at_589_nm_by_polarisation": {"along b": 2.76, "at 5° from a": 2.85, "nearly perpendicular to the ab plane": 3.0}, "birefringence_at_long_wavelengths": 0.149, "birefringence_at_589_nm": 0.238, "abbe_number": null, "onset_of_direct_absorption_at_1_per_μm_eV": 2.27, "onset_above_band_gap_eV": 0.12, "onset_of_direct_absorption_at_10_per_μm_eV": 3.01, "direct_absorption_at_589_nm_per_μm": 0, "efficiency_of_an_ideal_solar_cell_0.5_μm_thick_by_direct_absorption_percent": 16.0}, "ground_state": {"method": "r²SCAN", "program": "dft", "energy_above_hull_meV_per_atom": 64, "magnetic_order": "none"}, "notes_on_the_results": {"notes": ["Every transition is moved up by 0.48 eV, which makes the least direct gap 2.15 eV, as in HSE06. That is also its band gap.", "The transition across r²SCAN's least direct gap, at the zone-boundary point k = (1, 0, 0), is weak: its Kane energy 2|p|²/m is 0.65 eV, as a mean over polarisations. The first transition at that point whose mean Kane energy is 1 eV or more lies 1.27 eV higher.", "Some polarisation reaches 1 per μm at 2.17 eV, and at 2.75 eV all of them do, a spread of 0.59 eV. The first polarisation lies at 7° from c and the last at 18° from a, 84° apart.", "Up to 9 eV, the mean ε₂, smoothed by 0.1 eV, has peaks of 8.6 at 5.3 eV and 7.0 at 7.6 eV.", "The mean index rises by 0.2064 from 656 to 486 nm, for an Abbe number of 9.1, which doesn't count, since the crystal absorbs at or near those wavelengths.", "Sunlight (AM1.5G) offers 11.5 mA/cm² above the band gap of 2.15 eV, of which a film 500 nm thick on a mirror, with no reflection at its front, absorbs 9.4. With only the radiative loss of a perfect absorber with that gap, a film's efficiency would be 16.0%.", "The remaining notes are on the crystal's structure and ground state.", "The crystal's relaxation moved far from the starting structure."]}, "run_times": {"this_property": ["HSE06 single point with band energies (32 atoms, 24 k-points, bands at 3 k-points): 49 s on 32 vCPUs (Intel Xeon).", "r²SCAN single point with independent-particle optics (32 atoms, 32 k-points, 16-point k-mesh for the optics, 341 bands, k·p interpolation between the k-points): 72 s on 16 vCPUs (Intel Xeon).", "r²SCAN single point with independent-particle optics (32 atoms, 32 k-points, 1 k-point for the optics, 144 empty bands): 45 s on 16 vCPUs (Intel Xeon).", "Together these used 57 vCPU-minutes."]}}